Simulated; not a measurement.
{"formula": "Rb3Cr2NpSe6", "space_group": "C2/m", "property": "magnetic ground state among collinear orders", "method": {"name": "r²SCAN+rVV10", "program": "dft", "known_error": "On compounds of Ce, Yb and the actinides in our tests, it told rightly whether a magnet has a net moment or is an antiferromagnet in 29 of 41, and gave moments to 30 of 43 that have no magnetic order."}, "notes": ["The moments are spins alone, and a site's is that within a sphere whose radius is about 0.4 of its atom's shortest bond.", "A label such as Se1 counts that element's sites, in the structure's order.", "The values with spin–orbit coupling rest on a further run, with no atom moved and the spins started along c. All the others leave it out. A small change in an actinide's spin doesn't show that the coupling matters little.", "A partly filled 5f shell has several states in r²SCAN, and a calculation can end in one that is up to 0.1 eV per atom above the lowest, with another gap and another ranking of the magnetic orders.", "The moments on neptunium are the spins alone, without the orbital moment, which opposes the spin and is usually as large or larger. The real moments on neptunium, and their order, may be quite different, or they may vanish.", "r²SCAN puts the filled 5f levels of neptunium too high and the empty ones too low, so the real gap may be much wider than r²SCAN's.", "With spin–orbit coupling a gap in r²SCAN+rVV10 is usually too narrow, so it needn't be nearer the real one than the gap without."], "caution": "Some of these results are doubtful; see the notes after them.", "values": {"magnetic_order": "ferromagnetic", "kind_of_order_is_decided_in_this_method": false, "net_moment_μB_per_formula_unit": 10.0, "magnetisation_T": 0.36, "site_moments_μB": {"Cr": 3.1, "Np": 3.61, "Se1": -0.1, "Se2": -0.1}, "with_spin_orbit": {"sizes_of_spin_moments_μB": {"Cr": 3.11, "Np": 3.43}, "net_spin_moment_μB_per_formula_unit": 9.87}, "without_it_on_the_same_k_points": {"sizes_of_spin_moments_μB": {"Cr": 3.1, "Np": 3.61}, "net_spin_moment_μB_per_formula_unit": 10.0}, "list_of_orders": [{"order": "parallel spins", "energy_meV_per_magnetic_atom": 0}, {"order": "spins opposed in none of the Cr–Np pairs at 3.96 Å, none of the Cr–Cr pairs at 3.96 Å and all at 8.19 Å", "energy_meV_per_magnetic_atom": 0.2}, {"order": "spins opposed in 1/3 of the Cr–Np pairs at 3.96 Å, 1/3 of the Cr–Cr pairs at 3.96 Å and none at 8.19 Å", "energy_meV_per_magnetic_atom": 28}, {"order": "Cr opposed to Np (spins opposed in all of the Cr–Np pairs at 3.96 Å, none of the Cr–Cr pairs at 3.96 Å and none at 8.19 Å)", "energy_meV_per_magnetic_atom": 53}]}, "structure": {"cell": {"a": 6.866, "b": 11.885, "c": 8.203, "beta": 106.35}, "sites": [["Rb", "2a", 0, 0, 0], ["Rb", "4g", 0, 0.3425, 0], ["Cr", "4h", 0, 0.167, 0.5], ["Np", "2d", 0, 0.5, 0.5], ["Se", "4i", 0.1981, 0, 0.6824], ["Se", "8j", 0.2438, 0.3184, 0.6858]], "relaxed_in": "r²SCAN+rVV10", "starting_structure": "a calculated one from the Alexandria database"}, "ground_state": {"method": "r²SCAN+rVV10", "program": "dft", "energy_above_hull_meV_per_atom": 44}, "notes_on_the_results": {"notes": ["By their coarse meshes of k-points, the list's energies can be several meV off.", "The magnetic order is undecided, since the lowest states are too close to rank with confidence. One of them has opposed spins and no net moment, and the values are for another.", "This is the lowest state found from 14 collinear starts. The list's distances and energies, per Cr or Np atom, are from rougher runs with fewer k-points, on the structure relaxed from parallel spins. With the full k-points, and relaxed only where that promised a gain, the best other state lies 0.1 meV per Cr or Np atom higher. The gap depends on the order: in r²SCAN+rVV10 and on the same k-points, another state, with opposed spins and no net moment, has a gap that is 0.12 eV wider. The list leaves out further states, from +35 up."]}}